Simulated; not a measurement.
{"formula": "Rb2SnSb", "space_group": "Pbcm", "property": "Bader charges", "method": {"name": "r²SCAN+rVV10, with Bader's analysis of the density", "program": "our DFT code", "known_error": "In our tests on over 100 crystals, our DFT code's and VASP's mean charges of an element differed by 0.01 e in the median, and by about 0.3 e at most, in perchlorates, where our DFT code's match a calculation with all the electrons."}, "notes": ["A Bader charge is not an oxidation state: in a salt it's usually smaller, and in an alloy it also counts how the atoms share the space.", "Our own script averages the atoms' charges, and gives any maximum of the density on a bond between two like atoms of a non-metal or metalloid to those atoms.", "Electrons between the atoms, as in an electride, count as an atom's unless the density has a maximum there.", "The values leave out spin–orbit coupling."], "caution": "The crystal's structure or ground state is in some doubt; see the notes after the results.", "values": {"mean_charges_e": {"Rb": 0.72, "Sn": -0.28, "Sb": -1.16}, "mean_basin_volumes_Å3": {"Rb": 30.5, "Sn": 41.2, "Sb": 51.4}}, "structure": {"cell": {"a": 6.976, "b": 13.601, "c": 6.477}, "sites": [["Rb", "4d", 0.109, 0.1603, 0.25], ["Rb", "4d", 0.3315, 0.4864, 0.25], ["Sn", "4c", 0.5933, 0.25, 0], ["Sb", "4d", 0.1717, 0.8858, 0.25]], "relaxed_in": "r²SCAN+rVV10", "starting_structure": "a calculated one, made by putting other elements into a structure from the Materials Project or the Crystallography Open Database and relaxing it with the learned potential PET-OMat"}, "ground_state": {"method": "r²SCAN+rVV10", "program": "our DFT code", "energy_above_hull_meV_per_atom": 0, "magnetic_order": "none"}, "notes_on_the_results": {"notes": ["The remaining notes are on the crystal's structure and ground state.", "The ground state's bands, in r²SCAN+rVV10, touch or overlap only slightly, and that functional can close a real gap."]}, "run_times": {"this_property": ["Our DFT code, r²SCAN+rVV10 single point with Bader charges (16 atoms, 144 k-points): 11 s on 16 vCPUs (AMD EPYC)."]}}